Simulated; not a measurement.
{"formula": "ZnAl2O4", "space_group": "Fd-3m", "property": "point defect", "of": {"defect": "Al on Zn's site"}, "method": {"name": "r²SCAN supercell at one k-point, searched from several starting structures in PBEsol, relaxed in VASP, given its energies by single points in our DFT code, corrected for its size, and set against HSE06's band edges, with VASP's changes of energy in a larger supercell of 182 atoms", "program": "VASP 6.6.1 for the supercells' structures, with our DFT code for their energies, our DFT code for the band edges and the permittivity, and pydefect 0.10.1 for the correction", "known_error": "This sort of defect wasn't checked systematically, but donors' levels deeper than 0.1 eV were 0.4 eV from measured ones on average, and anion vacancies' 0.6 eV; formation energies were 0.5 eV off for Schottky and Frenkel pairs, nearly all in halides, and a like calculation of neutral oxygen vacancies was 0.8 eV off; those tests had no larger supercell. All those tests but the oxygen vacancies' had VASP's energies for the supercells, and not our DFT code's. The cells weren't relaxed again in our DFT code, which would usually change the energies only slightly."}, "notes": ["Charges from +1 to −1 were calculated, in a supercell of 84 atoms whose images lie 9.9 Å apart. There, at one mean-value k-point, away from Γ, VASP relaxed eleven defect structures with PBEsol, and then, with r²SCAN, the best at each charge that the defect held. A relaxation stops, often at its first step in the second functional, once it is predicted to gain under 4 meV more in the first or 8 meV in the second, and that gain is counted. One that runs out of steps may have up to 50 meV left. The size correction (after Kumagai and Oba) uses a static permittivity of 8.6.", "The remaining notes are on the crystal's structure and ground state.", "The gap in r²SCAN is typically 20 to 30% too narrow, by our tests."], "caution": "Some of these results are doubtful; see the notes after them.", "structure": {"origin_choice": 2, "cell": {"a": 8.079}, "sites": [["Zn", "8a", 0.125, 0.125, 0.125], ["Al", "16d", 0.5, 0.5, 0.5], ["O", "32e", 0.2641, 0.2641, 0.2641]], "relaxed_in": "r²SCAN", "starting_structure": "a measured one from the Crystallography Open Database"}, "values": {"host_band_gap_eV": 5.99, "stable_charges": [1, 0], "transition_levels": [{"charges": "+1/0", "above_valence_band_eV": 5.92, "below_conduction_band_eV": 0.07, "kind": "shallow donor"}], "formation_energy_with_fermi_level_at_valence_band_top_eV": {"+1": -3.79, "0": 2.12}, "formation_energy_with_fermi_level_in_mid_gap_eV": -0.8, "growth_for_these_energies": {"favours_the_defect": "most", "chemical_potentials_from_elements_at_0_K_eV": {"Al": -2.67, "Zn": 0.0}, "in_equilibrium_with": ["elemental Zn", "solid Al₂O₃ from the Materials Project"]}, "opposite_growth": {"chemical_potentials_from_elements_at_0_K_eV": {"Al": -6.85, "Zn": -2.17}, "in_equilibrium_with": ["O₂ gas at 1000 K and 1 bar", "solid ZnO from the Materials Project"], "adds_to_formation_energy_eV": 2.01}}, "ground_state": {"method": "r²SCAN", "program": "our DFT code", "energy_above_hull_meV_per_atom": 0, "magnetic_order": "none"}, "notes_on_the_results": {"notes": ["Aligned by the mean electrostatic potential, HSE06's valence-band top lies 0.95 eV below r²SCAN's, and its conduction-band bottom 0.25 eV above r²SCAN's, whose gap is 4.79 eV with the supercell's settings. Unless it is said below, a deep level stays put while those edges move, so its depth changes by that edge's shift.", "The formation energies and levels are from single points in our DFT code with r²SCAN, at the same k-point, on the structures that VASP relaxed: the perfect cell's and the defect's at charges of +1 and −1. The elements' energies are our DFT code's too, as the chemical potentials are. The structures, the spins, the orbitals that decide which states count, the band masses and the changes in the larger supercell are VASP's. So are r²SCAN's own gap and band edges above.", "With r²SCAN, VASP also relaxed the states that are stable or nearly so in a larger supercell, of 182 atoms whose images lie 12.8 Å apart, and corrected them likewise. That changed their energies by −0.03 eV at +1. The results include those changes, while the structures and any other state's energy are the first cell's. Counting from the valence-band top, the first cell alone gave (+1/0) shallow, about 0.069 eV from the conduction-band bottom by a hydrogen-like model.", "The level (+1/0) is shallow: no deeper state of its electron was found by a search that began in PBEsol, and a hydrogen-like model with a calculated band mass of 0.37 free-electron masses binds it by roughly 0.069 eV.", "At a charge of +1, it has 4 O at 1.80 Å, where Zn had 4 O at 1.95 Å.", "At a charge of −1 the extra electrons spread widely from each of the search's usual starting structures that settled in PBEsol, whose conduction band lies too low. So four distorted starting structures were relaxed again at a k-point where that band lies 0.92 eV higher. The lowest structure that kept those electrons localised was relaxed in r²SCAN at the usual k-point, and kept them there too.", "With the Fermi level at the valence-band top, the formation energy is 10.02 eV at a charge of −1. By these runs that charge is never stable, and in a larger cell the defect may not keep it.", "O₂ is taken as no richer than at 1000 K and 1 bar, and all else is at 0 K. With the Fermi level less than 3.79 eV above the valence-band top its energy is below zero, so it would form until it had pushed the Fermi level back.", "Only the nearest neighbours are listed, so longer bonds may be left out. HSE06 often makes so wide a gap too narrow, by a few tenths of an eV or, in the widest, by over 2 eV, so levels may lie further from one edge or both than is given, and one just inside the true gap may be missed. The edges' error also passes into the formation energies of charged states, and of those with a shallow or localised carrier."]}, "run_times": {"this_property": ["Our DFT code, r²SCAN single point, 4 runs: from 7 s (14 atoms, 4×4×4 k-mesh) to 47 s (84 atoms, 1 k-point, charged cell) on 4 vCPUs (Intel Xeon), summing to 2.0 min.", "Our DFT code, HSE06 single point (14 atoms, 4×4×4 k-mesh): 12 s on 16 vCPUs (AMD EPYC).", "Our DFT code, r²SCAN single point with band energies (14 atoms, 5×5×5 k-mesh, bands at 4 k-points): 7 s on 4 vCPUs (AMD EPYC).", "Our DFT code, r²SCAN DFPT Γ-point phonons, permittivity and Born charges with their ground state (14 atoms, 4×4×4 k-mesh, further k-points of its own for the field's response): 27 s on 4 vCPUs (Intel Xeon 6975P-C).", "pydefect, finite-size charge corrections, 13 runs: 2 to 4 s each on 4 vCPUs, summing to 31 s.", "Its runs, timed or not, include those on the perfect crystal, and any on an element, but not those behind its hull of competing phases."]}}